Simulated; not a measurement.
{"formula": "Cs3Bi2Br6Cl3", "space_group": "P-3m1", "property": "refractive index and optical absorption", "method": {"name": "r²SCAN with spin–orbit coupling, by independent particles, with the shift that would give HSE06's gap without the coupling, and without excitons, local fields or phonons", "program": "dft", "known_error": "In our tests it missed 15 measured gaps of compounds of Tl, Pb or Bi by 0.4 eV on average, mostly too low, and eight refractive indices were 4% too high."}, "notes": ["Each transition is smeared by 0.1 eV, which limits how well an onset is placed.", "The remaining notes are on the crystal's structure and ground state.", "Without spin–orbit coupling, the gap in r²SCAN+rVV10 of a compound of Pb, Bi or Po can be far wider than the real one, as it is in PbTe and Bi₂Te₃.", "With spin–orbit coupling a gap in r²SCAN+rVV10 is usually too narrow, so it needn't be nearer the real one than the gap without."], "structure": {"cell": {"a": 7.783, "c": 9.575}, "sites": [["Cs", "1a", 0, 0, 0], ["Cs", "2d", "1/3", "2/3", 0.3312], ["Bi", "2d", "1/3", "2/3", 0.8184], ["Br", "6i", 0.1632, 0.8368, 0.664], ["Cl", "3e", 0.5, 0, 0]], "relaxed_in": "r²SCAN+rVV10", "starting_structure": "a calculated one, made by putting other elements into a structure from the Materials Project or the Crystallography Open Database and relaxing it with the learned potential PET-OMat"}, "values": {"refractive_index_at_long_wavelengths": 2.06, "electronic_permittivity": 4.24, "refractive_index_at_589_nm": 2.24, "refractive_index_at_589_nm_by_polarisation": {"across c": 2.25, "along c": 2.21}, "birefringence_at_long_wavelengths": 0.028, "birefringence_at_589_nm": 0.035, "abbe_number": null, "onset_of_direct_absorption_at_1_per_μm_eV": 2.59, "onset_above_band_gap_eV": 0.16, "onset_of_direct_absorption_at_10_per_μm_eV": 2.83, "direct_absorption_at_589_nm_per_μm": 0, "efficiency_of_an_ideal_solar_cell_0.5_μm_thick_by_direct_absorption_percent": 9.9}, "ground_state": {"method": "r²SCAN+rVV10", "program": "dft", "energy_above_hull_meV_per_atom": 0, "magnetic_order": "none"}, "notes_on_the_results": {"notes": ["Every transition is moved up by 0.39 eV, which without the coupling would make the least direct gap 3.34 eV, as in HSE06. The coupling narrows r²SCAN's least direct gap by 0.75 eV, to 2.21 eV, which the shift makes 2.59 eV. It narrows r²SCAN's band gap by 0.88 eV, and the same change turns the 3.32 eV in HSE06 into 2.44 eV.", "All polarisations reach 1 per μm together, at 2.59 eV.", "Up to 10 eV, the mean ε₂, smoothed by 0.1 eV, has peaks of 2.7 at 3.3 eV, 4.4 at 4.7 eV, 2.6 at 6.4 eV and 3.8 at 8.5 eV.", "The mean index rises by 0.2838 from 656 to 486 nm, for an Abbe number of 4.4, which doesn't count, since the crystal absorbs at or near those wavelengths.", "Sunlight (AM1.5G) offers 7.0 mA/cm² above the band gap of 2.44 eV, of which a film 500 nm thick on a mirror, with no reflection at its front, absorbs 5.0 by direct transitions. With only the radiative loss of a perfect absorber with that gap, a film's efficiency would be 9.9%.", "Without the coupling, by the same functional and shift, absorption would reach 1 per μm at 3.40 eV, which is 0.08 eV above its band gap of 3.32 eV; the spread between polarisations would be 0.25 eV; the index at 589 nm would be 2.11; the Abbe number would be 12.6; a film's efficiency would be 1.7%."]}, "run_times": {"this_property": ["r²SCAN single point, 2 runs (14 atoms): 6 s (18 k-points) and 13 s (100 k-points) on 4 vCPUs (Intel Xeon).", "r²SCAN single point with band energies (14 atoms, 18 k-points, bands at 45 k-points): 6 s on 16 vCPUs (AMD EPYC).", "r²SCAN single point with band energies (14 atoms, 18 k-points, bands at 15 k-points): 12 s on 4 vCPUs (Intel Xeon).", "HSE06 single point with band energies (14 atoms, 18 k-points, bands at 4 k-points): 19 s on 16 vCPUs (AMD EPYC).", "r²SCAN+SOC single point with band energies (14 atoms, 18 k-points, with a search for the band edges over many further k-points): 12 s on 16 vCPUs (AMD EPYC).", "r²SCAN+SOC single point with independent-particle optics (14 atoms, 4×4×4 k-mesh, 12×12×12 k-mesh for the optics, 292 bands): 17 min on 16 vCPUs (Intel Xeon).", "r²SCAN single point with independent-particle optics (14 atoms, 4×4×4 k-mesh, 12×12×12 k-mesh for the optics, 146 bands): 49 s on 16 vCPUs (AMD EPYC).", "r²SCAN single point with independent-particle optics (14 atoms, 36 k-points, 146 bands, k·p interpolation between the k-points): 71 s on 4 vCPUs (Intel Xeon).", "Together these used 5.1 vCPU-hours."]}}